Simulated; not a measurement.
{"formula": "K3NaV2Cl9", "space_group": "C2/m", "property": "relaxed structure and formation energy", "method": {"name": "r²SCAN+U+rVV10 (U = 1 eV on V)", "program": "dft", "known_error": "On oxides and halides with a U in our tests, it missed measured formation enthalpies by 0.03 eV per atom and volumes by 2% on average. Its competing phases and elements may have used any of our builds. Put on one zero, their energies agreed within 0.13 meV per atom in nine of ten, but about one magnetic run in fifty ended in another state."}, "notes": ["A learned potential took the relaxation's first steps, and DFT finished it. No distortion of lower symmetry was looked for, except any that an order of spins or orbitals brings, so the crystal may be unstable against one.", "The hull is built from a list of measured and predicted phases of these elements, in the same method. Most of those were relaxed by a learned potential and then loosely by DFT, which in a few left the potential's cell as it was.", "The energies of the metals with a U, and of O₂, F₂ and Cl₂, each have a shift that is fitted to measured formation enthalpies.", "A label such as K1 counts that element's sites, in the structure's order.", "The formation energy is relative to bcc K, bcc Na, V's fitted energy and Cl₂'s fitted energy.", "Our list of phases has no other structure of this formula, so none was compared.", "Its gap is called direct or indirect in the zone of the magnetic cell, which is twice as large as the crystal's primitive cell and folds its bands.", "In our tests on five chlorides and bromides, the gap in r²SCAN with a U was up to 1.5 eV too narrow.", "r²SCAN+U+rVV10 can choose the wrong magnetic order, or give one to a crystal that really has none.", "With a U, an order of the d orbitals can distort a crystal far more than it really does."], "caution": "Some of these results are doubtful; see the notes after them.", "values": {"formation_energy_eV_per_atom": -1.89, "energy_above_hull_meV_per_atom": 40, "band_gap_eV": 0.17, "gap_is_direct": true, "least_direct_gap_eV": 0.17, "density_g_per_cm3": 2.52, "volume_Å3_per_atom": 24.7, "magnetic_order": "antiferromagnetic", "kind_of_order_is_decided_in_this_method": false, "net_moment_μB_per_formula_unit": 0.0, "dimensions_of_bonding": 3, "is_polar": false, "nearest_neighbours_Å": {"V–Cl": 2.36, "Na–Cl": 2.62, "K–Cl": 3.47}, "neighbours": {"K1": "12 Cl at 3.47 to 3.53 Å [KCl₁₂ cuboctahedron]", "K2": "12 Cl at 3.48 to 3.66 Å [KCl₁₂ cuboctahedron]", "Na": "6 Cl (2 at 2.62 and 4 at 2.63 Å) [NaCl₆ octahedron]", "V": "6 Cl at 2.36 to 2.49 Å [VCl₆ octahedron]", "Cl1 and Cl2": "2 V at 2.44 to 2.49 Å (180° apart) and 4 K at 3.50 to 3.66 Å", "Cl3 and Cl4": "1 V at 2.36 to 2.38 Å, 1 Na at 2.62 to 2.63 Å and 4 K at 3.47 to 3.54 Å"}, "lowest_mixture_of_other_formulas": [{"formula": "K3VCl6", "space_group": "P2_1/c", "share_of_atoms": 0.667, "formation_energy_eV_per_atom": -1.991, "structure_is_by_analogy": true}, {"formula": "VCl2", "space_group": "P-3m1", "share_of_atoms": 0.2, "formation_energy_eV_per_atom": -1.623, "structure_is_from": "the Materials Project"}, {"formula": "NaCl", "space_group": "Fm-3m", "share_of_atoms": 0.133, "formation_energy_eV_per_atom": -2.091, "structure_is_from": "the Materials Project"}], "energy_above_that_mixture_meV_per_atom": 40}, "structure": {"cell": {"a": 12.105, "b": 7.058, "c": 8.674, "beta": 90.51}, "sites": [["K", "2a", 0, 0, 0], ["K", "4i", 0.3318, 0, 0.3489], ["Na", "2c", 0, 0, 0.5], ["V", "4i", 0.3351, 0, 0.837], ["Cl", "2b", 0, 0.5, 0], ["Cl", "4e", 0.25, 0.25, 0], ["Cl", "4i", 0.1735, 0, 0.6821], ["Cl", "8j", 0.0861, 0.2591, 0.3194]], "relaxed_in": "r²SCAN+U+rVV10 (U = 1 eV on V)", "before_relaxation": {"source": "a calculated one from the Alexandria database", "space_group": "P-3m1", "cell": {"a": 7.126, "c": 8.82}, "sites": [["K", "1a", 0, 0, 0], ["K", "2d", "1/3", "2/3", 0.3446], ["Na", "1b", 0, 0, 0.5], ["V", "2d", "1/3", "2/3", 0.8385], ["Cl", "3e", 0.5, 0, 0], ["Cl", "6i", 0.1751, 0.8249, 0.6841]]}}, "notes_on_the_results": {"notes": ["The crystal's relaxation began in space group P-3m1 with 15 atoms in the primitive cell, and didn't keep that symmetry.", "Through its 6 Cl, Na shares corners with 6 V. Through its 6 Cl, V shares corners with 3 Na and 3 V (V–Cl–V 180°). That count leaves out K.", "The magnetic order is undecided, since a last start reached a state below the one that is given, and no other orders were tried there.", "Relaxed from bonds that are long and short in turn from ion to ion, which the starting structure's symmetry forbids, the crystal reaches a state with parallel spins that lies 41 meV per V below the state that is given. That shifts atoms by up to 0.54 Å, and the gain includes any tilts or other moves that come with it. So it would distort, and the values are the undistorted crystal's.", "Occupations of the d shells' natural orbitals, out of 1 for each spin, with U = 1 eV on V: V, majority 0.99 × 2, 0.58, 0.22, 0.21 and minority 0.18, 0.17, 0.06 × 2, 0.05.", "The electrons with a U may settle in several states, and this is the lowest that a search found in this cell. The orbitals with a U have less symmetry than the starting structure, and the atoms were free to follow."]}, "run_times": {"relaxation_and_ground_state": ["The learned potential PET-OMat, first guess at the structure, which DFT may not use (15 atoms): 11 s on 4 vCPUs (AMD EPYC).", "r²SCAN+U+rVV10 single point, 6 runs (15 atoms): from 12 s (4×4×4 k-mesh, light settings) to 29 s (4×4×4 k-mesh, spin-polarised, light settings) on 4 vCPUs (Intel Xeon), summing to 1.7 min.", "r²SCAN+U+rVV10 single point, 20 runs (spin-polarised): from 10 s (15 atoms, 36 k-points, light settings) to 1.8 min (30 atoms, 80 k-points) on 16 vCPUs, summing to 12 min.", "r²SCAN+U+rVV10 search for the lowest filling of the orbitals, 3 runs (spin-polarised, light settings): from 80 s to 32 min (both of those: 30 atoms, 4 k-points) on 4 vCPUs (Intel Xeon), summing to 41 min.", "r²SCAN+U+rVV10 search for the lowest filling of the orbitals (30 atoms, 9 k-points, spin-polarised, light settings): 8.8 min on 16 vCPUs (Intel Xeon).", "r²SCAN+U+rVV10 relaxation, 4 runs (spin-polarised): from 31 s (15 atoms, 135 k-points, 6 steps) to 1.8 min (30 atoms, 36 k-points, 4 steps) on 16 vCPUs, summing to 4.2 min.", "r²SCAN+U+rVV10 single point with band energies, 2 runs (30 atoms, 144 k-points, spin-polarised): 71 s (bands at 46 k-points) and 2.0 min (bands at 90 k-points) on 16 vCPUs (Intel Xeon).", "Together these used 10 vCPU-hours."]}}